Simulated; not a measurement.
{"formula": "HfCl2", "space_group": "P2_1/m", "property": "refractive index and optical absorption", "method": {"name": "r²SCAN+rVV10 by independent particles, moved to HSE06's gap, without excitons, local fields, phonons or spin–orbit coupling", "program": "dft", "known_error": "In our tests on 54 crystals with direct gaps over 1.2 eV, it missed the refractive index measured below the gap by 3% on average, while Abbe numbers were about a quarter too high, and absorption near the edge was often only half the measured."}, "notes": ["Local fields would lower the index and the absorption most for light polarised perpendicular to its layers. In our tests on four layered semiconductors, that index less the one within the layers was 0.2 to 0.6 too high, so a large birefringence may be half the real one, and a small one many times too small or of the wrong sign.", "The onsets share the error of HSE06's gap. In our tests on 150 semiconductors to which it gave 1 to 4 eV, HSE06 missed the measured gap by 0.3 eV on average, and was up to about 1 eV too narrow in ionic ones.", "Coordinates of k are in the reciprocal axes of the conventional cell."], "caution": "Some of these results are doubtful; see the notes after them.", "values": {"refractive_index_at_long_wavelengths": 2.86, "electronic_permittivity": 8.67, "refractive_index_at_589_nm": 2.42, "refractive_index_at_589_nm_by_polarisation": {"along b": 2.2, "perpendicular to the ab plane": 2.18, "along a": 2.89}, "birefringence_at_long_wavelengths": 1.642, "birefringence_at_589_nm": 0.71, "abbe_number": null, "onset_of_direct_absorption_at_1_per_μm_eV": 1.47, "onset_above_band_gap_eV": 0.15, "onset_of_direct_absorption_at_10_per_μm_eV": 1.7, "direct_absorption_at_589_nm_per_μm": 26, "efficiency_of_an_ideal_solar_cell_0.5_μm_thick_by_direct_absorption_percent": 29.1}, "structure": {"cell": {"a": 6.095, "b": 3.251, "c": 13.207, "beta": 96.53}, "sites": [["Hf", "2e", 0.198, 0.25, 0.4963], ["Hf", "2e", 0.6998, 0.25, 0.0042], ["Cl", "2e", 0.0998, 0.25, 0.1112], ["Cl", "2e", 0.3861, 0.25, 0.8526], ["Cl", "2e", 0.544, 0.25, 0.3887], ["Cl", "2e", 0.9562, 0.25, 0.6472]], "relaxed_in": "r²SCAN+rVV10", "starting_structure": "a guess, made by putting other elements into a known structure and scaling its cell"}, "ground_state": {"method": "r²SCAN+rVV10", "program": "dft", "energy_above_hull_meV_per_atom": 68, "magnetic_order": "none"}, "notes_on_the_results": {"notes": ["Every transition is moved up by 0.44 eV, which makes the least direct gap 1.32 eV, as in HSE06. That is also its band gap.", "The transition across r²SCAN+rVV10's least direct gap, at a point near k = (0, 0.2, 0.06), is weak: its Kane energy 2|p|²/m is 0.06 eV, as a mean over polarisations. The first transition at that point whose mean Kane energy is 1 eV or more lies 0.44 eV higher.", "Some polarisation reaches 1 per μm at 1.37 eV, and at 1.68 eV all of them do, a spread of 0.31 eV. The first polarisation lies at 4° from a and the last perpendicular to the ab plane, 88° apart.", "Up to 8 eV, the mean ε₂, smoothed by 0.1 eV, has 5 peaks, of which the lowest in energy and the most prominent are 17 at 1.8 eV, 8.7 at 2.8 eV, 5.6 at 3.7 eV and 2.6 at 6.7 eV.", "Light of 589 nm lies above the direct gap, so the index there is the real part of a complex one, which we haven't tested and which can change fast with the wavelength. The mean index rises by 0.1418 from 656 to 486 nm, for an Abbe number of 10.0, which doesn't count, since the crystal absorbs at or near those wavelengths.", "The mean indices, the absorption, its onsets and the efficiency are from n and k averaged over the three principal polarisations, whose permittivities are the eigenvalues of the complex tensor. The electronic permittivity is the mean of those eigenvalues in the static limit, and so needn't be the mean index squared. At 589 nm the three polarisations have indices of 2.18, 2.20 and 2.89, and coefficients 4πk/λ of 0.94, 76 and 1.2 per μm. The onsets that are given for single polarisations are for linear ones, which needn't be these. Where the polarisations differ much, a real film or powder can be far from their mean, depending on its grains' size and orientation. Strong transitions at lower photon energies push at least one polarisation's ε₁ near or below zero there. Local fields and those transitions' lifetimes would move and weaken that resonance, so the values at this wavelength are only rough.", "Sunlight (AM1.5G) offers 35.4 mA/cm² above the band gap of 1.32 eV, of which a film 500 nm thick on a mirror, with no reflection at its front, absorbs 31.0. With only the radiative loss of a perfect absorber with that gap, a film's efficiency would be 29.1%.", "The remaining notes are on the crystal's structure and ground state.", "Another structure of this formula, one built by analogy with a form of ZrCl₂, in space group R3m, lies 55 meV per atom below the crystal.", "At its size, the gap in r²SCAN+rVV10 is typically 20 to 40% too narrow, by our tests, and can be under half the real one."]}, "run_times": {"this_property": ["HSE06 single point with band energies (12 atoms, 70 k-points, bands at 4 k-points): 51 s on 16 vCPUs (Intel Xeon).", "r²SCAN+rVV10 single point with independent-particle optics (12 atoms, 140 k-points, 70-point k-mesh for the optics, 150 bands, k·p interpolation between the k-points): 30 s on 16 vCPUs (Intel Xeon).", "r²SCAN+rVV10 single point with independent-particle optics (12 atoms, 140 k-points, 1 k-point for the optics, 38 empty bands): 20 s on 16 vCPUs (Intel Xeon).", "Together these used 27 vCPU-minutes."]}}